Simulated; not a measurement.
{"formula": "Ba2InSbSe5", "space_group": "Cmc2_1", "property": "point defect", "of": {"defect": "Ba vacancy", "site": ["Ba", "4a", 0, 0.1134, 0]}, "method": {"name": "DD-RSH-CAM supercell at one k-point, with the atoms held where r²SCAN+rVV10 left them after a search in PBEsol, and corrected for its size", "program": "VASP 6.6.1, with our DFT code for the band gap and the permittivities, and pydefect 0.10.1 for the correction"}, "notes": ["VASP then ran DD-RSH-CAM on four of the defect's structures and on the perfect cell, with the atoms held. Those are the states that were stable in r²SCAN or might become so, and the hybrid hasn't tested any other charge. The valence-band top is the perfect cell's highest level, moved by r²SCAN's step from its k-point to the true top, and the gap of 1.7 eV is DD-RSH-CAM's by our DFT code. These values leave out spin–orbit coupling, which narrows the ground state's gap by 0.03 eV. DD-RSH-CAM's share of exact exchange falls from 100% at short range to 13% at long range, which is the inverse of the crystal's electronic permittivity, and is half way between at 0.4 Å.", "At a charge of 0 or above, the vacancy's holes can bond the anions around it in many ways. So further starting structures brought those anions together, or moved one towards the empty site. The most promising new structures, if any, were also relaxed in r²SCAN+rVV10, and count where it finds them clearly lower. A still lower one isn't ruled out.", "Only the nearest neighbours are listed, so longer bonds may be left out.", "The remaining notes are on the crystal's structure and ground state.", "Without spin–orbit coupling, a narrow gap in r²SCAN+rVV10 of a compound of Sb, Te, Hg or Tl can be too wide as well as too narrow."], "caution": "Some of these results are doubtful; see the notes after them.", "structure": {"cell": {"a": 4.304, "b": 19.022, "c": 13.157}, "sites": [["Ba", "4a", 0, 0.1134, 0], ["Ba", "4a", 0, 0.1297, 0.3788], ["In", "4a", 0, 0.4393, 0.2418], ["Sb", "4a", 0, 0.218, 0.6658], ["Se", "4a", 0, 0.0439, 0.6306], ["Se", "4a", 0, 0.2836, 0.0252], ["Se", "4a", 0, 0.3104, 0.3213], ["Se", "4a", 0, 0.3545, 0.687], ["Se", "4a", 0, 0.4963, 0.9121]], "relaxed_in": "r²SCAN+rVV10", "starting_structure": "a measured one from the Crystallography Open Database"}, "values": {"host_band_gap_eV": 1.71, "stable_charges": null, "transition_levels": [{"charges": "+2/0", "above_valence_band_eV": null, "below_conduction_band_eV": null}, {"charges": "0/-2", "above_valence_band_eV": null, "below_conduction_band_eV": null}]}, "ground_state": {"method": "r²SCAN+rVV10", "program": "our DFT code", "energy_above_hull_meV_per_atom": 0, "magnetic_order": "none"}, "notes_on_the_results": {"notes": ["By its imaginary polar vibration the perfect crystal would distort at 0 K, and these numbers are for the undistorted form.", "Charges from +2 to −2 were calculated, in a supercell of 54 atoms whose images lie 11.5 Å apart. There, at one mean-value k-point, away from Γ, VASP relaxed 36 defect structures with PBEsol, and then, with r²SCAN+rVV10, the best at each charge that the defect held. A relaxation stops, often at its first step in the second functional, once it is predicted to gain under 4 meV more in the first or 8 meV in the second, and that gain is counted. One that runs out of steps may have up to 50 meV left. The size correction (after Kumagai and Oba) uses a static permittivity taken as 15 to over 200 by axis. In our DFT code's perturbation theory with r²SCAN a polar vibration is imaginary, at 38i cm⁻¹, so the crystal has no static permittivity of its own, and that vibration is taken as real and very soft. Of two sites it is on the one that is lowest at a charge of −2, by 0.01 eV in PBEsol. Its other charges were started only there, and on another site its levels may differ.", "As the Fermi level rises through the gap, the defect's charge seems to go from +2 to 0, then −2. (+2/0) isn't settled, and came out 0.53 eV above the valence-band top and 1.17 eV below the conduction-band bottom. It takes more than one electron at once (negative U), and there the charge +1 lies 0.25 eV higher. (0/−2) isn't settled: at a charge of −1, the search for a trapped hole found only one that has at most a quarter of its orbital on any one atom, and whose depth this method can't give. Whatever that state's energy, the charges 0 and −2 cross 0.58 eV above the valence-band top and 1.12 eV below the conduction-band bottom. The charge of 0 may not be stable at all, since the state at a charge of −1 may lie lower.", "Counting from the valence-band top, the study from r²SCAN+rVV10's energies, in HSE06's gap of 1.5 eV, has (+2/−2) unsettled at 0.26 eV. Not all of that study's levels are settled.", "At a charge of −2, its 8 nearest Se (at first 3.25 to 3.50 Å away) move by up to 0.2 Å outwards and 0.2 Å inwards. At a charge of 0, one Se atom nearby moves 1.5 Å, and then has 1 Se at 2.45 Å. At a charge of +2, one Se atom nearby moves 2.2 Å towards the site, and then has 2 Se at 2.43 Å.", "At a charge of +1, DD-RSH-CAM leaves a force of 0.9 eV/Å, net of any in the perfect cell, on an atom of a localised state that misses being stable by 0.25 eV, so that state might gain up to some tenths of an eV by relaxing."], "on_the_method": {"known_error": "This sort of defect wasn't checked systematically, but donors' levels deeper than 0.1 eV were 0.4 eV from measured ones on average, and anion vacancies' 0.2 eV."}}, "run_times": {"this_property": ["Our DFT code, r²SCAN DFPT permittivity and Born charges with their ground state (18 atoms, 40 k-points, further k-points of its own for the field's response): 2.2 min on 16 vCPUs (AMD EPYC).", "Our DFT code, RPA@r²SCAN dielectric matrix at one q-point with its ground state (18 atoms, 3 k-points, 2,247 empty bands, 100 eV screening cutoff): 1.9 min on 16 vCPUs (AMD EPYC).", "Our DFT code, DD-RSH-CAM single point (18 atoms, 40 k-points): 6.2 min on 32 vCPUs (AMD EPYC).", "Our DFT code, DD-RSH-CAM's screened stand-in single point with band energies (18 atoms, 40 k-points, bands at 2 k-points): 8.8 min on 32 vCPUs (AMD EPYC).", "Our DFT code, r²SCAN single point, 2 runs (18 atoms): 50 s (20 k-points) and 2.4 min (80 k-points) on 4 vCPUs (Intel Xeon).", "Our DFT code, r²SCAN single point with band energies, 2 runs (18 atoms, 20 k-points): 12 s (bands at 21 k-points) and 18 s (bands at 49 k-points) on 16 vCPUs (AMD EPYC).", "Our DFT code, r²SCAN single point with band energies (18 atoms, 20 k-points, bands at 17 k-points): 2.0 min on 4 vCPUs (Intel Xeon).", "Our DFT code, HSE06 single point with band energies (18 atoms, 40 k-points, bands at 2 k-points): 6.8 min on 32 vCPUs (AMD EPYC).", "Our DFT code, r²SCAN single point with band energies (18 atoms, 60 k-points, bands at 4 k-points): 43 s on 4 vCPUs (AMD EPYC).", "Our DFT code, r²SCAN DFPT Γ-point phonons, permittivity and Born charges with their ground state (18 atoms, 40 k-points, further k-points of its own for the field's response): 3.2 min on 16 vCPUs (AMD EPYC).", "Our DFT code, r²SCAN DFPT Γ-point phonons with their ground state (18 atoms, 120 k-points): 3.2 min on 16 vCPUs (AMD EPYC).", "pydefect, finite-size charge corrections, 29 runs: 2 to 6 s each on 4 vCPUs, summing to 1.7 min.", "Its runs, timed or not, include those on the perfect crystal, and the semilocal search for the defect's structures."]}}